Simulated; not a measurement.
{"formula": "CaTa2N4", "space_group": "Cmcm", "property": "phonon spectrum", "method": {"name": "harmonic phonons by finite displacements in r²SCAN", "program": "Our DFT code for the forces and phonopy 4.13 for the interpolation, with our own scripts for the force constants and sums", "known_error": "In our tests of r²SCAN, 11 of 136 crystals with a measured structure had an imaginary mode, and in 7 crystals whose lowest mode was at 20i to 73i cm⁻¹, VASP's lay within 9 cm⁻¹ of it."}, "notes": ["The force constants are from frozen waves at 14 distinct wavevectors, on a superlattice that is at least 12 Å across.", "The LO–TO splitting is from Born charges and ε∞ found by perturbation theory in our DFT code with r²SCAN.", "The optical frequencies at Γ are without the shift of the longitudinal modes.", "The zone's boundary is listed only where a wave doubles the cell.", "The dispersion's lines are in the reciprocal axes of the conventional cell, and run from Γ up to the wave that doubles the primitive cell. A point with * is interpolated, which is least sure for the lowest branches, and can make a real mode imaginary. At ζ = 0 the longitudinal modes have their shift for that direction.", "A negative frequency is an imaginary one.", "Wavevectors q are in the reciprocal axes of the conventional cell. After ≡ comes the shortest equivalent one.", "The values leave out spin–orbit coupling."], "caution": "Some of these results are doubtful; see the notes after them.", "values": {"has_imaginary_modes": true, "most_imaginary_frequency_cm-1": -131, "most_imaginary_at": "Γ", "highest_frequency_cm-1": 892, "optical_frequencies_at_gamma_cm-1": [-131, -75, 24, 32, 77, 137, 154, 157, 159, 182, 198, 208, 211, 227, 233, 244, 270, 311, 355, 372, 396, 408, 411, 446, 513, 514, 524, 526, 537, 551, 579, 583, 588, 593, 609, 638, 735, 815, 882], "highest_longitudinal_frequency_at_gamma_cm-1": 892, "frequencies_at_zone_boundary_cm-1": {"q = (0, 0, 1/2)": [-95, -95, 22, 22, 56, 56, 79, 79, 91, 91, 156, 156, 200, 200, 216, 216, 222, 222, 295, 295, 351, 351, 397, 397, 409, 409, 519, 519, 520, 520, 540, 540, 563, 563, 581, 581, 620, 620, 721, 721, 887, 887], "q = (1, 0, 0) ≡ (0, 1, 0)": [-70, -67, -42, -37, 81, 88, 112, 115, 125, 137, 174, 174, 184, 188, 229, 248, 265, 269, 283, 300, 335, 344, 370, 383, 417, 433, 446, 466, 492, 499, 537, 552, 554, 591, 598, 602, 609, 638, 709, 723, 827, 830], "q = (1, 0, 1/2) ≡ (0, 1, 1/2)": [-69, -69, -40, -40, 85, 85, 112, 112, 133, 133, 175, 175, 180, 180, 246, 246, 274, 274, 283, 283, 317, 317, 399, 399, 418, 418, 458, 458, 493, 493, 545, 545, 579, 579, 594, 594, 621, 621, 716, 716, 831, 831], "q = (1/2, 1/2, 0)": [74, 81, 87, 101, 110, 111, 150, 163, 179, 184, 202, 216, 227, 229, 265, 270, 322, 337, 341, 358, 416, 426, 430, 437, 438, 474, 475, 506, 517, 526, 527, 535, 551, 554, 584, 598, 615, 618, 714, 750, 786, 814], "q = (1/2, 1/2, 1/2)": [78, 78, 92, 92, 112, 112, 156, 156, 182, 182, 210, 210, 229, 229, 268, 268, 329, 329, 349, 349, 420, 420, 431, 431, 450, 450, 502, 502, 513, 513, 545, 545, 558, 558, 575, 575, 622, 622, 727, 727, 804, 804]}, "dispersion_cm-1": {"(ζ, 0, 0)": {"ζ = 0": [-75, 0, 0, 0, 24, 32, 77, 137, 154, 157, 159, 176, 182, 198, 208, 211, 233, 244, 270, 311, 355, 372, 396, 408, 410, 446, 482, 513, 514, 524, 537, 551, 579, 583, 588, 593, 609, 638, 691, 735, 815, 882], "ζ = 1/2": [70, 87, 89, 96, 111, 112, 154, 164, 178, 185, 204, 206, 227, 229, 264, 275, 325, 331, 343, 358, 424, 427, 431, 431, 437, 474, 476, 506, 516, 526, 529, 540, 546, 551, 591, 591, 615, 618, 715, 750, 786, 814], "ζ = 1": [-70, -67, -42, -37, 81, 88, 112, 115, 125, 137, 174, 174, 184, 188, 229, 248, 265, 269, 283, 300, 335, 344, 370, 383, 417, 433, 446, 466, 492, 499, 537, 552, 554, 591, 598, 602, 609, 638, 709, 723, 827, 830]}, "(0, ζ, 0)": {"ζ = 0": [-131, -75, 0, 0, 0, 24, 32, 77, 137, 154, 157, 160, 182, 198, 208, 211, 227, 233, 244, 271, 311, 371, 396, 408, 411, 446, 513, 514, 524, 526, 529, 551, 579, 580, 583, 588, 609, 638, 666, 735, 815, 882], "ζ = 1/2": [-85, -70, -36, -23, 58, 80, 100, 113, 116, 128, 158, 166, 183, 204, 220, 222, 234, 241, 273, 293, 301, 373, 390, 401, 414, 456, 462, 484, 496, 519, 532, 554, 578, 586, 589, 592, 608, 636, 689, 732, 817, 858], "ζ = 1": [-70, -67, -42, -37, 81, 88, 112, 115, 125, 137, 174, 174, 184, 188, 229, 248, 265, 269, 283, 300, 335, 344, 370, 383, 417, 433, 446, 466, 492, 499, 537, 552, 554, 591, 598, 602, 609, 638, 709, 723, 827, 830]}, "(0, 0, ζ)": {"ζ = 0": [-131, -75, 0, 0, 0, 24, 32, 78, 137, 154, 157, 159, 182, 198, 208, 212, 227, 233, 270, 311, 340, 355, 372, 408, 411, 432, 513, 514, 524, 526, 535, 537, 551, 579, 583, 588, 593, 638, 704, 735, 882, 892], "ζ = 1/4*": [-120, -79, 17, 23, 30, 41, 48, 73, 123, 127, 154, 159, 198, 200, 206, 216, 224, 228, 280, 306, 344, 355, 377, 408, 411, 421, 515, 516, 523, 524, 537, 539, 553, 577, 580, 583, 606, 633, 709, 731, 884, 890], "ζ = 1/2": [-95, -95, 22, 22, 56, 56, 79, 79, 91, 91, 156, 156, 200, 200, 216, 216, 222, 222, 295, 295, 351, 351, 397, 397, 409, 409, 519, 519, 520, 520, 540, 540, 563, 563, 581, 581, 620, 620, 721, 721, 887, 887]}}, "density_of_states": {"bin_width_cm-1": 50, "percent_of_modes": [1, 9, 8, 9, 8, 6, 5, 5, 8, 6, 11, 7, 6, 0, 5, 1, 4, 0], "percent_imaginary": 1.0}, "mean_frequency_cm-1": null, "zero_point_energy_meV_per_atom": null, "vibrational_entropy_J_per_K_mol_atoms": null, "isochoric_heat_capacity_J_per_K_mol_atoms": null}, "structure": {"cell": {"a": 3.086, "b": 10.281, "c": 10.485}, "sites": [["Ca", "4c", 0, 0.1107, 0.25], ["Ta", "8f", 0, 0.366, 0.0762], ["N", "4a", 0, 0, 0], ["N", "4c", 0, 0.4381, 0.25], ["N", "8f", 0, 0.258, 0.6088]], "relaxed_in": "r²SCAN", "starting_structure": "a calculated one from the Open Quantum Materials Database"}, "ground_state": {"method": "r²SCAN", "program": "our DFT code", "energy_above_hull_meV_per_atom": 0, "magnetic_order": "none"}, "notes_on_the_results": {"notes": ["There are imaginary modes at 6 of the 14 wavevectors that were calculated. The lowest calculated mode is 131i cm⁻¹ at Γ. It has 67% of its kinetic energy on N, 18% on Ta and 15% on Ca, and moves the atoms mostly along a. N moves furthest. So the crystal would distort at 0 K, unless zero-point motion prevents it. Heat can make such a structure stable, which harmonic phonons can't show.", "The sums over the modes don't count as values, since they need every mode to be real. With every imaginary mode, which is 1.0% of all, taken as a real one of the same size, the sums over the zone give a mean frequency of 377 cm⁻¹, a zero-point energy of 70.0 meV per atom, and at 298 K an entropy of 19.5 and a heat capacity of 18.5 J/(K·mol of atoms). The lowest gap in the spectrum runs from 648 to 666 cm⁻¹.", "The remaining notes are on the crystal's structure and ground state.", "At its size, the gap in r²SCAN is typically 20 to 40% too narrow, by our tests, and can be under half the real one."]}, "run_times": {"this_property": ["Our DFT code, r²SCAN single point (14 atoms, 320 k-points): 24 s on 4 vCPUs (AMD EPYC).", "Our DFT code, r²SCAN single point, 134 runs: from 17 s (14 atoms, 320 k-points) to 94 s (56 atoms, 80 k-points) on 16 vCPUs (AMD EPYC), summing to 2.0 h.", "Our DFT code, r²SCAN DFPT permittivity and Born charges with their ground state (14 atoms, 180 k-points, further k-points of its own for the field's response): 54 s on 16 vCPUs (AMD EPYC).", "phonopy, phonon spectrum and thermal properties from given force constants (14 atoms): 12 s on 4 vCPUs (Intel Xeon).", "phonopy, phonon density of states from given force constants (14 atoms): 5 s on 4 vCPUs (Intel Xeon).", "phonopy, phonon dispersion from given force constants (14 atoms): 2 s on 4 vCPUs (Intel Xeon).", "Together these used 32 vCPU-hours."]}}